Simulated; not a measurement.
{"subject": "Segregation of Al in place of Ti to the Σ3 (112)[1-10] symmetric tilt boundary of TiN (rock salt)", "series": ["Guests in place of Ti at the Σ3 (112)[1-10] symmetric tilt boundary of TiN (rock salt), in which the guest changes", "Al in place of Ti at the grain boundaries of TiN (rock salt), in which the boundary changes"], "method": "Plane-wave PAW r²SCAN, at a cutoff of 510 eV, with no spin–orbit coupling, zero-point energy or entropy. The periodic cell has 240 sites and one guest for every 0.88 nm² of the boundary, 9.5 Å from its images. Its size is fixed, and its second boundary, whose atoms are held, is 13.4 Å away. The learned potential PET-MAD proposed forms at the boundary from 34 starts. r²SCAN relaxed 4 of those forms, mostly the likeliest to be lowest. The perfect crystal, in a cell of 128 sites, was searched likewise. Throughout, the perfect crystal included, the guest replaces one Ti atom. It may prefer another sort of site, which isn't compared here. A guest beside a vacancy wasn't tried, and a large one may lie lower there. Relaxations ran to 0.015 eV/Å, looser than the program's default, on 4 k-points with a Gaussian smearing of 0.25 eV. Each energy is a single point on 24 k-points, at a smearing of 0.15 eV, with a search for lower electronic states, extrapolated to no smearing. In those the program solves a few k-points and interpolates to the rest, which isn't its default, and the search's trials take a coarser mesh. The other cells' meshes are about as dense. The other methods are such single points on r²SCAN's lowest structures, scaled to their own volume of TiN: PBEsol (480 eV, lengths × 0.9931) and RPBE (480 eV, lengths × 1.01). Neighbours are an element's atoms up to 1.25 times as far as its nearest. A segregation energy is a form's energy less that of the guest's lowest form in the perfect crystal, so a negative one means that the boundary binds it. Whether the guest would dissolve or precipitate isn't tested.", "known_errors": "In our tests on 6 cases in conducting compounds, twice the area moved the lowest segregation energy by 0.03 eV on average (3% of the mean size, and at most 0.05 eV), and the change in the work of separation by 0.02 eV on average (2% of the mean size, and at most 0.03 eV). Harder searches on other potentials found a form over 0.05 eV lower, in the bulk or at the boundary, in 1 of 20 random cases, and on the faces in 1 of 20. The wider cells were of NiAl, RuAl and TiN, the searches were in those, ZrN and TaN, and neither had a silicide or an antisite.", "lab_check": "Too few measurements could be compared to pass or fail our segregation energies in conducting compounds. Against the only one, a loosely measured free energy in NiAl, r²SCAN bound the guest too strongly, by 438% of the measured size.", "clean_boundary": {"method": "r²SCAN", "crystal": "rock salt", "sigma": 3, "disorientation_deg": 60.0, "energy_J_m2": 2.389, "excess_volume_A": 0.42, "work_of_separation_J_m2": 3.28, "roomiest_hole_radius_A": 1.92, "roomiest_hole_radius_in_the_bulk_A": 1.83, "repeat_in_coincidence_cells": 1, "found_by": "A search of 555 trials on interatomic potentials, ranked by the learned PET-MAD, varied the grains' slide, the boundary's number of atoms and its repeat, at the crystal's composition. r²SCAN relaxed the lowest candidates, and this is the lowest of those that ended soundly, or the simplest that ties with it."}, "in_the_perfect_crystal": [{"form": "in place of Ti", "r²SCAN": {"site_without_the_guest": {"neighbours": "6 N at a mean 2.12 Å", "Voronoi_volume_A3": 9.5}, "guest_to_neighbours_A": {"N": [2.04, 2.04, 2.05, 2.05, 2.05, 2.05]}, "guest_Voronoi_volume_A3": 8.5, "largest_move_of_the_host_A": 0.07, "guest_Bader_charge_e": 2.54}}], "at_the_boundary": [{"form": "in place of Ti, 1.2 Å from the plane", "such_places_per_nm2": 9.12, "r²SCAN": {"site_without_the_guest": {"neighbours": "5 N at a mean 2.10 Å and 8 Ti at a mean 2.87 Å", "Voronoi_volume_A3": 10.4}, "guest_to_neighbours_A": {"N": [1.94, 2.0, 2.0, 2.15, 2.15], "Ti": [2.47, 2.86, 2.9, 2.9, 2.96, 2.96, 3.01, 3.01]}, "guest_Voronoi_volume_A3": 9.8, "largest_move_of_the_host_A": 0.11, "guest_Bader_charge_e": 2.29, "segregation_energy_eV": -0.08}}, {"form": "in place of Ti, 2.8 Å from the plane (the tightest site)", "such_places_per_nm2": 9.12, "r²SCAN": {"site_without_the_guest": {"neighbours": "6 N at a mean 2.09 Å", "Voronoi_volume_A3": 9.2}, "guest_to_neighbours_A": {"N": [1.92, 2.05, 2.05, 2.07, 2.07, 2.07]}, "guest_Voronoi_volume_A3": 8.5, "largest_move_of_the_host_A": 0.08, "guest_Bader_charge_e": 2.54, "segregation_energy_eV": -0.04}}, {"form": "in place of Ti, 1.8 Å from the plane", "such_places_per_nm2": 9.12, "r²SCAN": {"site_without_the_guest": {"neighbours": "6 N at a mean 2.15 Å", "Voronoi_volume_A3": 10.0}, "guest_to_neighbours_A": {"N": [1.97, 1.97, 2.07, 2.14, 2.15, 2.43]}, "guest_Voronoi_volume_A3": 9.5, "largest_move_of_the_host_A": 0.07, "guest_Bader_charge_e": 2.52, "segregation_energy_eV": 0.19}}, {"form": "in place of Ti, on the plane (the roomiest site)", "such_places_per_nm2": 4.56, "r²SCAN": {"site_without_the_guest": {"neighbours": "6 N at a mean 2.23 Å and 12 Ti at a mean 3.13 Å", "Voronoi_volume_A3": 11.7}, "guest_off_that_site_A": 0.32, "guest_to_neighbours_A": {"N": [2.03, 2.03, 2.03, 2.03], "Ti": [2.75, 2.75, 2.98, 2.99, 3.23, 3.23, 3.23, 3.23]}, "guest_Voronoi_volume_A3": 11.6, "largest_move_of_the_host_A": 0.11, "guest_Bader_charge_e": 2.26, "segregation_energy_eV": 0.99}}], "lowest_form": {"segregation_energy_eV": {"r²SCAN": -0.08, "PBEsol": -0.12, "RPBE": -0.09}, "agreement": "The methods agree on the sign. In r²SCAN, PBEsol and RPBE the boundary binds the guest. They span 0.04 eV, or 33% of the largest."}, "cohesion": {"method": "The cell is parted at a weak cut, though not the weakest, by 13 Å of vacuum, with a dipole correction, and relaxed. The change in the work of separation is the guest's energy on the faces less that in its lowest form at the boundary (Rice and Wang's measure), so a positive one strengthens it and a negative one embrittles it. This is ideal brittle parting, with no plasticity, and it matters only as far as the guest gathers there. r²SCAN relaxed 4 of the potential's forms on the faces.", "lab_check": "Too few measurements could be compared to pass or fail our changes to cohesion in conducting compounds. r²SCAN had the right sign for 0 of 2 guests that mechanical tests find to strengthen NiAl's boundaries, or for 2 of 2 with the guest left where the cut finds it. No other compound was checked.", "with_the_guest_in_its_lowest_form_on_or_just_under_either_face": {"form": "in place of Ti, 1.4 Å beneath the outermost plane of a face that ends in N, though open to the vacuum", "r²SCAN": {"site_without_the_guest": {"neighbours": "4 N at a mean 2.05 Å"}, "guest_to_neighbours_A": {"N": [1.93, 2.14, 2.14, 2.16]}, "largest_move_of_the_host_A": 0.05, "guest_Bader_charge_e": 1.55, "change_in_work_function_eV": 0.06, "segregation_energy_eV": -0.21}, "change_in_work_of_separation_eV_per_guest": {"r²SCAN": -0.13, "PBEsol": -0.13, "RPBE": -0.12}, "at_this_coverage": {"r²SCAN": {"J_m2": -0.02, "percent_of_the_clean_work": -0.7}}, "agreement": "The methods agree on the sign. In r²SCAN, PBEsol and RPBE it lowers the work of this parting, which may not be the easiest. They span 0.01 eV, or 8% of the largest."}, "with_the_guest_left_where_that_cut_finds_it": "the same form"}, "structure": {"about": "The lowest form at the boundary, relaxed in r²SCAN, in Å, from the guest outwards. The boundary is normal to z.", "cell": [[5.985, 7.33, 0.0], [-5.985, 7.33, 0.0], [0.0, 0.0, 26.757]], "atoms": "Al 0.00 0.00 0.00; N 0.00 1.24 -1.49; N 1.47 -1.17 -0.68; N -1.47 -1.17 -0.68; N 1.47 1.03 1.17; N -1.48 1.03 1.17; Ti 0.00 0.07 2.47; Ti 0.00 -2.38 -1.58; Ti 1.50 0.07 -2.48; Ti -1.50 0.07 -2.48; Ti 1.51 2.48 -0.56; Ti -1.51 2.48 -0.56; Ti 3.01 0.03 -0.04; Ti -3.01 0.03 -0.04; Ti -1.49 -2.54 1.23; Ti 1.49 -2.54 1.23; N 0.00 -1.15 -3.32; N 0.00 -3.57 0.03; N 2.99 1.31 -1.56; N -2.99 1.31 -1.56; N 1.49 -1.19 3.12; N -1.49 -1.19 3.11; N 0.00 3.74 0.03; Ti -2.98 0.06 2.46; Ti 2.98 0.06 2.46; Ti 0.00 2.54 -3.28; Ti 3.01 -2.39 -1.57; Ti -3.01 -2.39 -1.57; N 0.00 1.33 4.02; Ti 1.49 2.52 3.06; Ti -1.49 2.52 3.06; N 0.00 -3.57 2.43; N 0.00 3.77 2.43; N 1.50 -3.60 -2.42; N -1.50 -3.60 -2.42; N 1.49 1.30 -4.16; N -1.49 1.30 -4.16; N 2.99 -1.15 -3.31; N -2.99 -1.15 -3.31; Ti 0.00 -2.36 4.01; N 1.49 3.71 -2.41; N -1.49 3.71 -2.41; N -3.00 -3.58 0.03; N 3.00 -3.58 0.03; N 4.49 -1.21 -0.68; N -4.49 -1.21 -0.68; N 4.49 1.06 1.22; N -4.49 1.06 1.22; Ti 0.00 0.06 -5.02; Ti 1.49 -2.36 -4.18; Ti -1.50 -2.36 -4.18; Ti 3.00 2.50 -3.25; Ti -3.00 2.50 -3.25; Ti 1.49 -4.83 -0.58; Ti -1.49 -4.83 -0.58; Ti 4.48 0.07 -2.47; Ti -4.49 0.07 -2.47; Ti 1.49 0.09 4.91; Ti -1.49 0.09 4.91; Ti 1.50 4.77 1.23; Ti -1.50 4.77 1.23; N 2.99 1.33 4.02; N -2.99 1.33 4.02; Ti 0.00 4.95 -1.55; N -2.99 -3.57 2.43; N 2.99 -3.57 2.43; Ti 2.99 -2.36 4.00; Ti -2.99 -2.36 4.00; N 4.48 -1.18 3.13; N -4.49 -1.18 3.13; Ti 0.00 -4.83 -3.26; Ti 2.99 0.06 -5.03; Ti -2.99 0.07 -5.03; N 0.00 -1.14 5.77; Ti 1.50 -4.82 3.04; Ti -1.50 -4.82 3.04; N 0.00 -3.60 -5.01; N -1.50 -1.13 -5.91; N 1.50 -1.13 -5.91; N 0.00 -6.01 -1.57; N -1.50 -3.60 4.87; N 1.50 -3.60 4.87; Ti 0.00 2.51 5.71; N 0.00 3.74 -5.01; N 4.49 1.30 -4.17; N -4.49 1.30 -4.17; N -1.50 3.74 4.87; N 1.50 3.74 4.87; Ti 0.00 4.98 4.01; Ti -1.49 2.52 -5.88; Ti 1.50 2.52 -5.88; N -2.99 -1.14 5.77; N 2.99 -1.14 5.77; Ti 4.49 0.09 4.92; Ti -4.49 0.09 4.92; Ti 1.50 4.96 -4.18; Ti -1.50 4.96 -4.18; N 2.99 -3.60 -5.01; N -2.99 -3.60 -5.01; N 0.00 1.30 -6.75; N 1.50 1.31 6.63; N -1.50 1.31 6.63; Ti 2.99 2.51 5.72; Ti -2.99 2.51 5.72; N 0.00 6.18 -3.32; Ti 0.00 -2.36 -6.74; Ti 1.50 -2.35 6.64; Ti -1.50 -2.35 6.64; N 0.00 -6.00 4.02; Ti 0.00 -7.29 -0.03; Ti 0.00 -4.82 5.72; Ti 0.00 0.07 7.49; N -2.99 1.30 -6.75; N 2.99 1.30 -6.75; N -4.49 -1.13 -5.91; N 4.49 -1.13 -5.91; Ti 0.00 -7.27 2.47; Ti -1.50 -4.79 -5.89; Ti 1.50 -4.79 -5.89; Ti -2.99 -2.36 -6.74; Ti 2.99 -2.36 -6.74; Ti -1.49 0.10 -7.66; Ti 1.50 0.11 -7.66; Ti 2.99 0.08 7.49; Ti -2.99 0.08 7.49; N 4.49 1.31 6.63; N -4.49 1.31 6.63; N 0.00 -3.58 7.46; N 0.00 3.75 7.47; Ti 0.00 4.96 -6.72; Ti 1.50 4.98 6.64; Ti -1.50 4.98 6.64; N 0.00 6.19 5.77; N -1.50 -3.58 -7.60; N 1.50 -3.58 -7.60; N -1.50 -1.12 8.36; N 1.50 -1.12 8.36; N 0.00 -1.12 -8.50; N 1.50 3.75 -7.60; N -1.50 3.75 -7.60; N 2.99 -3.59 7.46; N -2.99 -3.59 7.46; Ti 0.00 2.53 -8.46; Ti 0.00 -7.26 -5.03; Ti -1.49 2.55 8.34; Ti 1.50 2.55 8.34; Ti -4.49 0.10 -7.66; Ti 4.49 0.10 -7.66; N 0.00 -6.03 -6.75; N -2.99 -1.12 -8.50; N 2.99 -1.12 -8.50; N 0.00 1.31 9.20; Ti -2.99 2.53 -8.45; Ti 2.99 2.53 -8.45; Ti 0.00 -2.36 9.19; N -4.49 -1.12 8.36; N 4.49 -1.12 8.36; N -1.50 1.29 -9.35; N 1.50 1.29 -9.35; Ti 0.00 -4.80 -8.45; Ti -1.49 -4.79 8.34; Ti 1.50 -4.79 8.34; N -2.99 1.31 9.20; N 2.99 1.31 9.20; Ti 1.50 -2.35 -9.37; Ti -1.49 -2.35 -9.37; Ti -2.99 -2.36 9.19; Ti 2.99 -2.36 9.19; Ti -1.50 0.11 10.11; Ti 1.50 0.11 10.11; Ti 0.00 0.11 -10.33; Ti 0.00 -7.26 7.48; Ti 0.00 4.98 9.19; N -4.49 1.29 -9.35; N 4.49 1.29 -9.35; N 0.00 6.21 -8.50; Ti 1.50 4.98 -9.37; Ti -1.49 4.98 -9.37; Ti -2.99 0.11 -10.33; Ti 2.99 0.11 -10.33; N -1.50 -3.57 10.06; N 1.50 -3.57 10.06; N 0.00 -3.52 -10.25; N -1.50 3.76 10.06; N 1.50 3.76 10.06; N 0.00 3.81 -10.25; N 0.00 -6.02 9.20; N 0.00 -1.11 10.96; Ti -4.49 0.11 10.11; Ti 4.49 0.11 10.11; N -1.50 -1.14 -10.95; N 1.50 -1.14 -10.95; Ti 0.00 2.53 10.91; N -2.99 -3.52 -10.25; N 2.99 -3.52 -10.25; Ti -1.50 2.56 -10.90; Ti 1.50 2.56 -10.90; N -2.99 -1.11 10.96; N 2.99 -1.11 10.96; Ti -2.99 2.53 10.91; Ti 2.99 2.53 10.91; N -4.49 -1.14 -10.95; N 4.49 -1.14 -10.95; Ti 0.00 -4.80 10.91; N -1.50 1.29 11.81; N 1.50 1.29 11.81; Ti -1.50 -4.77 -10.90; Ti 1.50 -4.77 -10.90; Ti -1.49 -2.35 11.82; Ti 1.50 -2.35 11.82; N 0.00 1.56 -12.15; Ti 0.00 -2.16 -12.15; N 0.00 6.22 10.96; Ti 0.00 -7.22 -10.33; N -2.99 1.56 -12.15; N 2.99 1.56 -12.15; N -4.49 1.29 11.81; N 4.49 1.29 11.81; Ti -2.99 -2.16 -12.15; Ti 2.99 -2.16 -12.15; Ti 0.00 0.11 12.79; Ti -1.49 4.98 11.82; Ti 1.50 4.98 11.82; Ti -2.99 0.11 12.79; Ti 2.99 0.11 12.79; N 0.00 -3.52 12.70; Ti 0.00 5.17 -12.15; N 0.00 3.81 12.70; N 0.00 -5.77 -12.15; N -1.50 -1.14 -13.35; N 1.50 -1.14 -13.35; N -2.99 -3.52 12.70; N 2.99 -3.52 12.70; Ti -1.50 2.56 13.35; Ti 1.50 2.56 13.35; N -4.49 -1.14 -13.35; N 4.49 -1.14 -13.35; Ti -1.50 -4.77 13.35; Ti 1.50 -4.77 13.35; Ti 0.00 -7.22 12.79"}, "run_times": ["relaxations with the learned potential PET-MAD, which propose the guest's sites, 3 runs (128 to 240 atoms): 62 to 248 s each on 16 vCPUs (AMD EPYC).", "r²SCAN relaxation, 2 runs (128 atoms): 115 to 118 s each on 8 vCPUs (AMD EPYC).", "r²SCAN single point, with a search for lower electronic states, in the DFT code (128 atoms): 31 s on one H200.", "r²SCAN single point, with a search for lower electronic states, in the DFT code, 8 runs (128 to 240 atoms): 32 to 101 s each on one H100.", "PBEsol stresses of the perfect crystal, for its lattice, in the DFT code (2 atoms): 5 s on 16 vCPUs (AMD EPYC).", "PBEsol single point, with a search for lower electronic states, in the DFT code, 2 runs (128 atoms): 20 to 26 s each on one H200.", "RPBE stresses of the perfect crystal, for its lattice, in the DFT code (2 atoms): 5 s on 16 vCPUs (AMD EPYC).", "RPBE single point, with a search for lower electronic states, in the DFT code, 2 runs (128 atoms): 22 to 25 s each on one H200.", "r²SCAN relaxation, 6 runs (240 atoms): 231 to 623 s each on 16 vCPUs (AMD EPYC, Intel Xeon).", "r²SCAN single point, with a search for lower electronic states, in the DFT code, in which at least one calculation stopped for want of memory: 97 s on 16 vCPUs (AMD EPYC).", "PBEsol single point, with a search for lower electronic states, in the DFT code, 4 runs (240 atoms): 38 to 58 s each on one H100.", "RPBE single point, with a search for lower electronic states, in the DFT code, 4 runs (240 atoms): 36 to 59 s each on one H100.", "r²SCAN relaxation, 10 runs (240 atoms): 21 to 31 s each on one H100."]}